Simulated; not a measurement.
{"formula": "Zr3Pd4", "space_group": "R-3", "property": "surface energy and work function", "of": {"face": "(1 4 -5 0)", "termination": "Pd, with Zr at 0.10 Å beneath it as cut"}, "method": {"name": "r²SCAN on a slab", "program": "dft", "known_error": "In our r²SCAN tests, work functions were 0.2 eV too low on average and up to 0.7 (37 faces of 16 crystals), and five elements' mean surface energies within 21% of measurement; compounds' are untested."}, "notes": ["The surface stress is rough: in our test on one face of a metal, it went from 0.8 to 1.9 N/m with the mesh and the thickness.", "The slab is bare and stoichiometric. A learned potential (PET-OMat) chose its cut and starting positions, from which r²SCAN relaxed it. A reconstruction may have been missed, and no other thickness was tried."], "structure": {"cell": {"a": 12.562, "c": 5.549}, "sites": [["Zr", "18f", 0.0426, 0.2164, 0.2236], ["Pd", "3a", 0, 0, 0], ["Pd", "3b", 0, 0, 0.5], ["Pd", "18f", 0.054, 0.2695, 0.7078]], "relaxed_in": "r²SCAN", "starting_structure": "a calculated one from the Materials Project", "slab": {"atoms": 70, "thickness_A": 11.9, "surface_cell": {"a": 5.55, "b": 19.28, "gamma": 84.5}}}, "values": {"surface_energy_J_per_m2": 1.57, "work_function_eV": 3.99, "tensile_surface_stress_averaged_over_directions_N_per_m": 2.8, "outer_atoms_move_out_from_slab_middle_A": {"Pd": -0.28}}, "ground_state": {"method": "r²SCAN", "program": "dft", "energy_above_hull_meV_per_atom": 19, "magnetic_order": "none"}, "notes_on_the_results": {"notes": ["The cut breaks 26.3 Zr–Pd (2.70 to 3.07 Å), 9.4 Pd–Pd (2.83 to 3.31 Å) and 9.4 Zr–Zr (3.27 to 3.62 Å) bonds per nm², for the two new faces together."]}, "run_times": {"this_property": ["The learned potential PET-OMat, first guess at the structure, which DFT may not use (14 atoms): 8 s on 4 vCPUs (AMD EPYC).", "The learned potential PET-OMat, screening and relaxations of candidate slabs, 3 runs (at most 112 atoms): from 67 s (1 face) to 5.9 min (13 faces) on 16 vCPUs (AMD EPYC), summing to 8.9 min.", "r²SCAN relaxation in a fixed cell, 6 runs (cell with vacuum): from 95 s (28 atoms, 35 k-points, 4 steps) to 6.1 min (84 atoms, 15 k-points, 7 steps) on 16 vCPUs, summing to 25 min.", "r²SCAN single point, 11 runs: from 39 s (14 atoms, 840 k-points) to 4.2 min (84 atoms, 32 k-points, cell with vacuum) on 16 vCPUs, summing to 23 min.", "Together these used 15 vCPU-hours.", "These runs were for 6 cuts of its faces together."]}}